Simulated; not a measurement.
{"series": "A molecule breaks one of a surface atom's bonds (the etchant: H₂O; the proton's relay: none; the surface: Si(100)-(2×1), with one F on each dimer atom; the site: 1; the atom's end groups at first: F; the kind of bond: one to the solid; the earlier steps' gas: F₂)", "what_changes": "the number of earlier steps on that atom", "about": "These values are gathered from the members' own records, and the series may have further members that aren't given here. A pair of members is compared in the methods that have both. The methods disagree on it if two put it in opposite orders, each by more than any stated margin, and it's otherwise too close to tell if one is within that margin. Signs are counted likewise. A percentage is null where the mean size is within the margin. Agreement between methods doesn't show that they're right.", "quantities": [{"quantity": "the barrier from the lowest earlier minimum on the surface to the saddle, in eV", "methods_and_checks": ["Plane-wave PAW DFT on slabs in VASP 6.6.1, with no zero-point terms. A learned potential proposed the structures, r²SCAN+rVV10 converged them, and any other method is a single point on those. Where 17 saddles from the same search were set against experiments, mostly for small molecules on silicon and metals, r²SCAN+rVV10's energy from the gas was off by 0.38 eV on average (70% of their mean size), and too low in 16. Against seven measured activation energies of eliminations from silanes, halodisilanes and germanes in the gas, r²SCAN+rVV10 with zero-point terms was off by 0.18 eV on average (8%), and missed our mark on the changes between like reactions (0.28 eV off, or about 100% of their mean size). On those molecules ωB97M-V (7%) and CCSD(T) (5%) met our marks. The highest step of one atom's removal didn't predict the measured activation energies of eight whole etches of Si and SiO₂, and missed our mark. Three of those, all by halogens or their atoms, had a stage for which no path to a stable product was found, and the other five were off by 0.8 eV on average (about 80%). These checks, and any counts of repeated searches, are from calculations in our DFT code, another code. The quickest 26 of 28 steps that were searched afresh in both codes had the same sort of outcome, though in one a search found only a part of the path. Their r²SCAN+rVV10 barriers and other energies differed by a mean 0.018 eV (under 2%), and by at most 0.05 eV but for two reaction energies (0.13 and 0.28 eV), whose searches probably found different products. The other 2 weren't compared. RPBE has no dispersion term, so can put a state that dispersion binds, as it does a large adsorbed molecule, far too high. The methods' agreement is therefore also counted without it. A value “on a cluster” is a hybrid's on the slab, corrected to the named method on a cluster that is cut from it, and so isn't independent of that hybrid's."], "members": [{"member": "0, (*Si)₂(*SiF)SiF, bond to *SiF (a dimer bond)", "r²SCAN+rVV10": 1.22, "HSE06-D3(BJ)": 1.2, "rev-vdW-DF2": 1.15, "RPBE": 1.23, "ωB97M-V on a cluster": 1.22}, {"member": "1, (*Si)₂SiF₂, bond to *Si (a back bond)", "r²SCAN+rVV10": 1.07, "CCSD(T) on a cluster": 1.18, "HSE06-D3(BJ)": 1.02, "rev-vdW-DF2": 0.99, "RPBE": 1.0, "ωB97M-V on a cluster": 1.09}, {"member": "2, (*Si)SiF₃, bond to *Si (a back bond)", "note": "Only a later part of the step has a saddle. Earlier steps left its group in a pit, and the value includes the relief of any strain there."}], "agreement": {"margin": 0.03, "all methods but RPBE and ωB97M-V on a cluster and CCSD(T) on a cluster": {"on_each_member's_sign": {"agree": 2, "disagree": 0}, "on_each_pair's_order": {"agree": 1, "disagree": 0}}, "all methods": {"on_each_member's_sign": {"agree": 2, "disagree": 0}, "on_each_pair's_order": {"agree": 1, "disagree": 0}}, "HSE06-D3(BJ) against r²SCAN+rVV10": {"on_each_member's_sign": {"agree": 2, "disagree": 0}, "on_each_pair's_order": {"agree": 1, "disagree": 0}, "mean_difference": -0.035, "mean_absolute_difference_as_percent_of_the_mean_size": 3.1, "mean_absolute_difference_in_changes_between_members_as_percent_of_their_mean_size": 20.0}, "rev-vdW-DF2 against r²SCAN+rVV10": {"on_each_member's_sign": {"agree": 2, "disagree": 0}, "on_each_pair's_order": {"agree": 1, "disagree": 0}, "mean_difference": -0.075, "mean_absolute_difference_as_percent_of_the_mean_size": 6.6, "mean_absolute_difference_in_changes_between_members_as_percent_of_their_mean_size": 6.7}, "RPBE against r²SCAN+rVV10": {"on_each_member's_sign": {"agree": 2, "disagree": 0}, "on_each_pair's_order": {"agree": 1, "disagree": 0}, "mean_difference": -0.03, "mean_absolute_difference_as_percent_of_the_mean_size": 3.5, "mean_absolute_difference_in_changes_between_members_as_percent_of_their_mean_size": 53.3}, "ωB97M-V on a cluster against r²SCAN+rVV10": {"on_each_member's_sign": {"agree": 2, "disagree": 0}, "on_each_pair's_order": {"agree": 1, "disagree": 0}, "mean_difference": 0.01, "mean_absolute_difference_as_percent_of_the_mean_size": 0.9, "mean_absolute_difference_in_changes_between_members_as_percent_of_their_mean_size": 13.3}}}, {"quantity": "the largest rise on the whole way from the reactants to the products, any desorption included, in eV", "methods_and_checks": ["Plane-wave PAW DFT on slabs in VASP 6.6.1, with no zero-point terms. A learned potential proposed the structures, r²SCAN+rVV10 converged them, and any other method is a single point on those. Where 17 saddles from the same search were set against experiments, mostly for small molecules on silicon and metals, r²SCAN+rVV10's energy from the gas was off by 0.38 eV on average (70% of their mean size), and too low in 16. Against seven measured activation energies of eliminations from silanes, halodisilanes and germanes in the gas, r²SCAN+rVV10 with zero-point terms was off by 0.18 eV on average (8%), and missed our mark on the changes between like reactions (0.28 eV off, or about 100% of their mean size). On those molecules ωB97M-V (7%) and CCSD(T) (5%) met our marks. The highest step of one atom's removal didn't predict the measured activation energies of eight whole etches of Si and SiO₂, and missed our mark. Three of those, all by halogens or their atoms, had a stage for which no path to a stable product was found, and the other five were off by 0.8 eV on average (about 80%). These checks, and any counts of repeated searches, are from calculations in our DFT code, another code. The quickest 26 of 28 steps that were searched afresh in both codes had the same sort of outcome, though in one a search found only a part of the path. Their r²SCAN+rVV10 barriers and other energies differed by a mean 0.018 eV (under 2%), and by at most 0.05 eV but for two reaction energies (0.13 and 0.28 eV), whose searches probably found different products. The other 2 weren't compared. RPBE has no dispersion term, so can put a state that dispersion binds, as it does a large adsorbed molecule, far too high. The methods' agreement is therefore also counted without it. A value “on a cluster” is a hybrid's on the slab, corrected to the named method on a cluster that is cut from it, and so isn't independent of that hybrid's."], "members": [{"member": "0, (*Si)₂(*SiF)SiF, bond to *SiF (a dimer bond)", "r²SCAN+rVV10": 1.22, "HSE06-D3(BJ)": 1.2, "rev-vdW-DF2": 1.15, "RPBE": 1.23, "ωB97M-V on a cluster": 1.22}, {"member": "1, (*Si)₂SiF₂, bond to *Si (a back bond)", "r²SCAN+rVV10": 1.07, "CCSD(T) on a cluster": 1.18, "HSE06-D3(BJ)": 1.02, "rev-vdW-DF2": 0.99, "RPBE": 1.0, "ωB97M-V on a cluster": 1.09}, {"member": "2, (*Si)SiF₃, bond to *Si (a back bond)", "note": "Only a later part of the step has a saddle. Earlier steps left its group in a pit, and the value includes the relief of any strain there."}], "agreement": {"margin": 0.03, "all methods but RPBE and ωB97M-V on a cluster and CCSD(T) on a cluster": {"on_each_member's_sign": {"agree": 2, "disagree": 0}, "on_each_pair's_order": {"agree": 1, "disagree": 0}}, "all methods": {"on_each_member's_sign": {"agree": 2, "disagree": 0}, "on_each_pair's_order": {"agree": 1, "disagree": 0}}, "HSE06-D3(BJ) against r²SCAN+rVV10": {"on_each_member's_sign": {"agree": 2, "disagree": 0}, "on_each_pair's_order": {"agree": 1, "disagree": 0}, "mean_difference": -0.035, "mean_absolute_difference_as_percent_of_the_mean_size": 3.1, "mean_absolute_difference_in_changes_between_members_as_percent_of_their_mean_size": 20.0}, "rev-vdW-DF2 against r²SCAN+rVV10": {"on_each_member's_sign": {"agree": 2, "disagree": 0}, "on_each_pair's_order": {"agree": 1, "disagree": 0}, "mean_difference": -0.075, "mean_absolute_difference_as_percent_of_the_mean_size": 6.6, "mean_absolute_difference_in_changes_between_members_as_percent_of_their_mean_size": 6.7}, "RPBE against r²SCAN+rVV10": {"on_each_member's_sign": {"agree": 2, "disagree": 0}, "on_each_pair's_order": {"agree": 1, "disagree": 0}, "mean_difference": -0.03, "mean_absolute_difference_as_percent_of_the_mean_size": 3.5, "mean_absolute_difference_in_changes_between_members_as_percent_of_their_mean_size": 53.3}, "ωB97M-V on a cluster against r²SCAN+rVV10": {"on_each_member's_sign": {"agree": 2, "disagree": 0}, "on_each_pair's_order": {"agree": 1, "disagree": 0}, "mean_difference": 0.01, "mean_absolute_difference_as_percent_of_the_mean_size": 0.9, "mean_absolute_difference_in_changes_between_members_as_percent_of_their_mean_size": 13.3}}}, {"quantity": "the saddle's energy from the gas, in eV", "methods_and_checks": ["Plane-wave PAW DFT on slabs in VASP 6.6.1, with no zero-point terms. A learned potential proposed the structures, r²SCAN+rVV10 converged them, and any other method is a single point on those. Where 17 saddles from the same search were set against experiments, mostly for small molecules on silicon and metals, r²SCAN+rVV10's energy from the gas was off by 0.38 eV on average (70% of their mean size), and too low in 16. Against seven measured activation energies of eliminations from silanes, halodisilanes and germanes in the gas, r²SCAN+rVV10 with zero-point terms was off by 0.18 eV on average (8%), and missed our mark on the changes between like reactions (0.28 eV off, or about 100% of their mean size). On those molecules ωB97M-V (7%) and CCSD(T) (5%) met our marks. The highest step of one atom's removal didn't predict the measured activation energies of eight whole etches of Si and SiO₂, and missed our mark. Three of those, all by halogens or their atoms, had a stage for which no path to a stable product was found, and the other five were off by 0.8 eV on average (about 80%). These checks, and any counts of repeated searches, are from calculations in our DFT code, another code. The quickest 26 of 28 steps that were searched afresh in both codes had the same sort of outcome, though in one a search found only a part of the path. Their r²SCAN+rVV10 barriers and other energies differed by a mean 0.018 eV (under 2%), and by at most 0.05 eV but for two reaction energies (0.13 and 0.28 eV), whose searches probably found different products. The other 2 weren't compared. RPBE has no dispersion term, so can put a state that dispersion binds, as it does a large adsorbed molecule, far too high. The methods' agreement is therefore also counted without it. A value “on a cluster” is a hybrid's on the slab, corrected to the named method on a cluster that is cut from it, and so isn't independent of that hybrid's."], "members": [{"member": "0, (*Si)₂(*SiF)SiF, bond to *SiF (a dimer bond)", "r²SCAN+rVV10": 0.62, "HSE06-D3(BJ)": 0.68, "rev-vdW-DF2": 0.6, "RPBE": 1.16, "ωB97M-V on a cluster": 0.68}, {"member": "1, (*Si)₂SiF₂, bond to *Si (a back bond)", "r²SCAN+rVV10": 0.51, "CCSD(T) on a cluster": 0.71, "HSE06-D3(BJ)": 0.57, "rev-vdW-DF2": 0.51, "RPBE": 1.02, "ωB97M-V on a cluster": 0.58}, {"member": "2, (*Si)SiF₃, bond to *Si (a back bond)", "note": "Only a later part of the step has a saddle. Earlier steps left its group in a pit, and the value includes the relief of any strain there."}], "agreement": {"margin": 0.03, "all methods but RPBE and ωB97M-V on a cluster and CCSD(T) on a cluster": {"on_each_member's_sign": {"agree": 2, "disagree": 0}, "on_each_pair's_order": {"agree": 1, "disagree": 0}}, "all methods": {"on_each_member's_sign": {"agree": 2, "disagree": 0}, "on_each_pair's_order": {"agree": 1, "disagree": 0}}, "HSE06-D3(BJ) against r²SCAN+rVV10": {"on_each_member's_sign": {"agree": 2, "disagree": 0}, "on_each_pair's_order": {"agree": 1, "disagree": 0}, "mean_difference": 0.06, "mean_absolute_difference_as_percent_of_the_mean_size": 10.6, "mean_absolute_difference_in_changes_between_members_as_percent_of_their_mean_size": 0.0}, "rev-vdW-DF2 against r²SCAN+rVV10": {"on_each_member's_sign": {"agree": 2, "disagree": 0}, "on_each_pair's_order": {"agree": 1, "disagree": 0}, "mean_difference": -0.01, "mean_absolute_difference_as_percent_of_the_mean_size": 1.8, "mean_absolute_difference_in_changes_between_members_as_percent_of_their_mean_size": 18.2}, "RPBE against r²SCAN+rVV10": {"on_each_member's_sign": {"agree": 2, "disagree": 0}, "on_each_pair's_order": {"agree": 1, "disagree": 0}, "mean_difference": 0.525, "mean_absolute_difference_as_percent_of_the_mean_size": 92.9, "mean_absolute_difference_in_changes_between_members_as_percent_of_their_mean_size": 27.3}, "ωB97M-V on a cluster against r²SCAN+rVV10": {"on_each_member's_sign": {"agree": 2, "disagree": 0}, "on_each_pair's_order": {"agree": 1, "disagree": 0}, "mean_difference": 0.065, "mean_absolute_difference_as_percent_of_the_mean_size": 11.5, "mean_absolute_difference_in_changes_between_members_as_percent_of_their_mean_size": 9.1}}}, {"quantity": "the adsorption energy, in eV", "methods_and_checks": ["Plane-wave PAW DFT on slabs in VASP 6.6.1, with no zero-point terms. A learned potential proposed the structures, r²SCAN+rVV10 converged them, and any other method is a single point on those. Where 17 saddles from the same search were set against experiments, mostly for small molecules on silicon and metals, r²SCAN+rVV10's energy from the gas was off by 0.38 eV on average (70% of their mean size), and too low in 16. Against seven measured activation energies of eliminations from silanes, halodisilanes and germanes in the gas, r²SCAN+rVV10 with zero-point terms was off by 0.18 eV on average (8%), and missed our mark on the changes between like reactions (0.28 eV off, or about 100% of their mean size). On those molecules ωB97M-V (7%) and CCSD(T) (5%) met our marks. The highest step of one atom's removal didn't predict the measured activation energies of eight whole etches of Si and SiO₂, and missed our mark. Three of those, all by halogens or their atoms, had a stage for which no path to a stable product was found, and the other five were off by 0.8 eV on average (about 80%). These checks, and any counts of repeated searches, are from calculations in our DFT code, another code. The quickest 26 of 28 steps that were searched afresh in both codes had the same sort of outcome, though in one a search found only a part of the path. Their r²SCAN+rVV10 barriers and other energies differed by a mean 0.018 eV (under 2%), and by at most 0.05 eV but for two reaction energies (0.13 and 0.28 eV), whose searches probably found different products. The other 2 weren't compared. RPBE has no dispersion term, so can put a state that dispersion binds, as it does a large adsorbed molecule, far too high. The methods' agreement is therefore also counted without it. A value “on a cluster” is a hybrid's on the slab, corrected to the named method on a cluster that is cut from it, and so isn't independent of that hybrid's."], "members": [{"member": "0, (*Si)₂(*SiF)SiF, bond to *SiF (a dimer bond)", "r²SCAN+rVV10": -0.61, "HSE06-D3(BJ)": -0.52, "rev-vdW-DF2": -0.55, "RPBE": -0.07, "ωB97M-V on a cluster": -0.55}, {"member": "1, (*Si)₂SiF₂, bond to *Si (a back bond)", "r²SCAN+rVV10": -0.56, "CCSD(T) on a cluster": -0.47, "HSE06-D3(BJ)": -0.45, "rev-vdW-DF2": -0.48, "RPBE": 0.01, "ωB97M-V on a cluster": -0.5}, {"member": "2, (*Si)SiF₃, bond to *Si (a back bond)", "note": "Its own record lists a doubt. Its path starts with one bond already parted, for which no saddle was located. Earlier steps left its group in a pit, and the value includes the relief of any strain there.", "r²SCAN+rVV10": -0.42, "CCSD(T) on a cluster": -0.3, "HSE06-D3(BJ)": -0.32, "rev-vdW-DF2": -0.34, "RPBE": 0.12, "ωB97M-V on a cluster": -0.33}], "agreement": {"margin": 0.03, "all methods but RPBE and ωB97M-V on a cluster and CCSD(T) on a cluster": {"on_each_member's_sign": {"agree": 3, "disagree": 0}, "on_each_pair's_order": {"agree": 3, "disagree": 0}}, "all methods": {"on_each_member's_sign": {"agree": 1, "disagree": 1, "too_close_to_tell": 1}, "on_each_pair's_order": {"agree": 3, "disagree": 0}}, "HSE06-D3(BJ) against r²SCAN+rVV10": {"on_each_member's_sign": {"agree": 3, "disagree": 0}, "on_each_pair's_order": {"agree": 3, "disagree": 0}, "mean_difference": 0.1, "mean_absolute_difference_as_percent_of_the_mean_size": 18.9, "mean_absolute_difference_in_changes_between_members_as_percent_of_their_mean_size": 10.5}, "rev-vdW-DF2 against r²SCAN+rVV10": {"on_each_member's_sign": {"agree": 3, "disagree": 0}, "on_each_pair's_order": {"agree": 3, "disagree": 0}, "mean_difference": 0.0733, "mean_absolute_difference_as_percent_of_the_mean_size": 13.8, "mean_absolute_difference_in_changes_between_members_as_percent_of_their_mean_size": 10.5}, "RPBE against r²SCAN+rVV10": {"on_each_member's_sign": {"agree": 1, "disagree": 1, "too_close_to_tell": 1}, "on_each_pair's_order": {"agree": 3, "disagree": 0}, "mean_difference": 0.55, "mean_absolute_difference_as_percent_of_the_mean_size": 103.8, "mean_absolute_difference_in_changes_between_members_as_percent_of_their_mean_size": 15.8}, "ωB97M-V on a cluster against r²SCAN+rVV10": {"on_each_member's_sign": {"agree": 3, "disagree": 0}, "on_each_pair's_order": {"agree": 3, "disagree": 0}, "mean_difference": 0.07, "mean_absolute_difference_as_percent_of_the_mean_size": 13.2, "mean_absolute_difference_in_changes_between_members_as_percent_of_their_mean_size": 15.8}, "CCSD(T) on a cluster against r²SCAN+rVV10": {"on_each_member's_sign": {"agree": 2, "disagree": 0}, "on_each_pair's_order": {"agree": 1, "disagree": 0}, "mean_difference": 0.105, "mean_absolute_difference_as_percent_of_the_mean_size": 21.4, "mean_absolute_difference_in_changes_between_members_as_percent_of_their_mean_size": 21.4}}}, {"quantity": "the reaction energy, in eV", "methods_and_checks": ["Plane-wave PAW DFT on slabs in VASP 6.6.1, with no zero-point terms. A learned potential proposed the structures, r²SCAN+rVV10 converged them, and any other method is a single point on those. Where 17 saddles from the same search were set against experiments, mostly for small molecules on silicon and metals, r²SCAN+rVV10's energy from the gas was off by 0.38 eV on average (70% of their mean size), and too low in 16. Against seven measured activation energies of eliminations from silanes, halodisilanes and germanes in the gas, r²SCAN+rVV10 with zero-point terms was off by 0.18 eV on average (8%), and missed our mark on the changes between like reactions (0.28 eV off, or about 100% of their mean size). On those molecules ωB97M-V (7%) and CCSD(T) (5%) met our marks. The highest step of one atom's removal didn't predict the measured activation energies of eight whole etches of Si and SiO₂, and missed our mark. Three of those, all by halogens or their atoms, had a stage for which no path to a stable product was found, and the other five were off by 0.8 eV on average (about 80%). These checks, and any counts of repeated searches, are from calculations in our DFT code, another code. The quickest 26 of 28 steps that were searched afresh in both codes had the same sort of outcome, though in one a search found only a part of the path. Their r²SCAN+rVV10 barriers and other energies differed by a mean 0.018 eV (under 2%), and by at most 0.05 eV but for two reaction energies (0.13 and 0.28 eV), whose searches probably found different products. The other 2 weren't compared. RPBE has no dispersion term, so can put a state that dispersion binds, as it does a large adsorbed molecule, far too high. The methods' agreement is therefore also counted without it. A value “on a cluster” is a hybrid's on the slab, corrected to the named method on a cluster that is cut from it, and so isn't independent of that hybrid's."], "members": [{"member": "0, (*Si)₂(*SiF)SiF, bond to *SiF (a dimer bond)", "r²SCAN+rVV10": -1.37, "HSE06-D3(BJ)": -1.14, "rev-vdW-DF2": -1.16, "RPBE": -0.52, "ωB97M-V on a cluster": -1.34}, {"member": "1, (*Si)₂SiF₂, bond to *Si (a back bond)", "note": "It's to the lowest product found, which is at another bond or site than the path. The path's own is -1.07 eV in r²SCAN+rVV10.", "r²SCAN+rVV10": -1.12, "HSE06-D3(BJ)": -0.91, "rev-vdW-DF2": -0.95, "RPBE": -0.44}, {"member": "2, (*Si)SiF₃, bond to *Si (a back bond)", "note": "Its own record lists a doubt. Earlier steps left its group in a pit, and the value includes the relief of any strain there.", "r²SCAN+rVV10": -1.12, "CCSD(T) on a cluster": -1.33, "HSE06-D3(BJ)": -1.1, "rev-vdW-DF2": -1.07, "RPBE": -1.77, "ωB97M-V on a cluster": -1.28}], "agreement": {"margin": 0.03, "all methods but RPBE and ωB97M-V on a cluster and CCSD(T) on a cluster": {"on_each_member's_sign": {"agree": 3, "disagree": 0}, "on_each_pair's_order": {"agree": 2, "disagree": 0, "too_close_to_tell": 1}}, "all methods": {"on_each_member's_sign": {"agree": 3, "disagree": 0}, "on_each_pair's_order": {"agree": 1, "disagree": 1, "too_close_to_tell": 1}}, "HSE06-D3(BJ) against r²SCAN+rVV10": {"on_each_member's_sign": {"agree": 3, "disagree": 0}, "on_each_pair's_order": {"agree": 2, "disagree": 0, "too_close_to_tell": 1}, "mean_difference": 0.153, "mean_absolute_difference_as_percent_of_the_mean_size": 12.7, "mean_absolute_difference_in_changes_between_members_as_percent_of_their_mean_size": 84.0}, "rev-vdW-DF2 against r²SCAN+rVV10": {"on_each_member's_sign": {"agree": 3, "disagree": 0}, "on_each_pair's_order": {"agree": 2, "disagree": 0, "too_close_to_tell": 1}, "mean_difference": 0.143, "mean_absolute_difference_as_percent_of_the_mean_size": 11.9, "mean_absolute_difference_in_changes_between_members_as_percent_of_their_mean_size": 64.0}, "RPBE against r²SCAN+rVV10": {"on_each_member's_sign": {"agree": 3, "disagree": 0}, "on_each_pair's_order": {"agree": 1, "disagree": 1, "too_close_to_tell": 1}, "mean_difference": 0.293, "mean_absolute_difference_as_percent_of_the_mean_size": 60.4, "mean_absolute_difference_in_changes_between_members_as_percent_of_their_mean_size": 600.0}, "ωB97M-V on a cluster against r²SCAN+rVV10": {"on_each_member's_sign": {"agree": 2, "disagree": 0}, "on_each_pair's_order": {"agree": 1, "disagree": 0}, "mean_difference": -0.065, "mean_absolute_difference_as_percent_of_the_mean_size": 7.6, "mean_absolute_difference_in_changes_between_members_as_percent_of_their_mean_size": 76.0}}}]}